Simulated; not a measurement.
{"material": "amorphous SiO₂/largely crystalline HfO₂ with an oxide layer of 75% Ti and 25% Nb", "family": "dipole layers between amorphous silica and largely crystalline hafnia", "design": {"dopant": "Ti", "codopant": "Nb", "share": 25}, "added_cations_1e14_per_cm2": {"Nb": 1.81, "Ti": 5.44}, "method": "Learned potentials made this structure. NEP89 quenched the two films, and PET-MAD relaxed them, and then, with every mass set to 25 u, melted the middle of the stack at 5000 K, held it at 3200 K for 4.5 ps, cooled it to 1400 K in 9 ps and then to 100 K, and relaxed it. r²SCAN at 500 eV (PAW, Γ point, dipole correction) then relaxed it for up to 12 steps, towards 0.12 eV/Å. Atoms tagged 0 stayed where the potentials put them, and those tagged 2 moved as one body. The undoped stacks' and crystalline oxides' values were calculated beforehand in the DFT code, with the same PAW files. A threshold shift is the vacuum step of a blank, which is the same stack with a layer of HfO₂, less this stack's.", "check_against_measurements": "This method missed its check: for six elements, differences between mean shifts were 0.32 V off, where 0.25 was allowed and predicting no change gives 0.44. That supports a large change's direction, and not its size. The other quantities are unchecked. No measured shift was compared for Nb. Measured with Ti alone, in other stacks: about +0.25 V for 1 nm of its oxide (Maeng et al., Applied Physics Letters 96, 082905, 2010).", "limits": "There is no silicon channel, gate metal or fixed charge, and the layer was put at the interface by hand. The potentials have no explicit long-range electrostatics. PET-MAD's energies favour large dipoles more than r²SCAN's do, so it probably exaggerates differences between layers. The slab's free faces can set its gap. The melt's height is fixed by an assumed volume for each oxide, which the added thickness mostly repeats.", "note": "This is one small glass. Its step scatters from glass to glass by 0.6 to 1.2 V, depending on the layer, so only the mean of many is a prediction. A state's shares are as the DFT code divides it among the atoms, and another division would give other shares.", "zero_of_the_shifts": "The blank only adds HfO₂ to HfO₂, which should shift nothing, yet its vacuum step lies 0.26 ± 0.05 V from that of the stack with no layer, for an unknown cause. So the zero of these shifts is unsure by about that much, and those from the blank were mostly more negative than the measured ones. This layer's mean shift is negative from the blank and positive from the stack with no layer, so the calculation doesn't show which way it moves a threshold.", "threshold_shift_of_all_cells_V": {"mean": -0.107, "standard_error": 0.066, "cells": 125, "mean_from_the_stack_with_no_layer": 0.155}, "r2SCAN": {"vacuum_step_hafnia_less_silica_eV": -1.609, "slab_gap_eV": 3.405, "highest_filled_state_shares": {"Si": 0.02, "O": 0.94, "Hf": 0.01, "Ti": 0.03, "Nb": 0.0}, "lowest_empty_state_shares": {"Si": 0.01, "O": 0.24, "Hf": 0.02, "Ti": 0.7, "Nb": 0.03}, "threshold_shift_V": 0.081, "largest_force_left_eV_per_angstrom": 0.07, "dopants": {"Nb": {"effective_coordination_number": 5.36, "oxygen_bond_angstrom": 1.956, "share_of_its_oxygens_on_Si": 0.25, "share_of_its_oxygens_on_Hf": 0.67}, "Ti": {"effective_coordination_number": 4.44, "oxygen_bond_angstrom": 1.873, "share_of_its_oxygens_on_Si": 0.39, "share_of_its_oxygens_on_Hf": 0.43}}, "Si_O_Si_bridges": 41, "oxygens_on_one_Si": 14, "O_O_bonds": 0}, "structure_from_the_learned_potentials": {"cell_angstrom": [10.5, 10.5, 29.0], "elements": "Si O O O O O O O O O Si O Si O O Si Si Si O O O O Si O O O O O Si O O Si O O O Si Si O O O O O O O O Si O Si O O Si Si Si O Si Si Si Si O O Si O O Si O O O Si O O Si O O O Hf Hf Hf O O Hf Hf O O O O Hf O O O Hf O O Hf O O O Hf O O Hf Hf Hf O Hf O O O O Hf O Hf O O O Hf Hf O O O O Hf O Hf O Hf O O O O Hf O O O O O O O Hf O O O O Hf Hf O Ti O Ti O O Nb O O Nb O O O O Ti O Ti O O O O Ti O O Ti", "tags": "1011111110001011000010010010010011111100010010001011111110001100110001112112111111112222111212121212212112212222211121222121221212221121112112221111111111111111111111111", "positions_angstrom": [[8.017, 5.162, 13.554], [1.604, 3.578, 8.515], [9.138, 1.622, 9.415], [8.454, 2.566, 11.745], [6.676, 5.264, 14.434], [8.423, 9.595, 9.574], [9.375, 10.265, 11.868], [3.623, 2.705, 12.887], [4.91, 8.737, 10.586], [5.848, 6.997, 8.877], [1.526, 3.075, 6.982], [8.261, 9.441, 5.25], [9.27, 2.876, 10.388], [1.726, 1.472, 6.916], [0.304, 3.294, 10.731], [2.175, 8.808, 14.003], [8.939, 3.014, 5.896], [4.393, 4.19, 6.924], [9.164, 0.213, 7.373], [5.529, 4.785, 5.865], [2.637, 9.939, 10.421], [5.599, 0.946, 6.079], [9.341, 0.075, 5.756], [7.662, 5.328, 11.991], [7.541, 5.536, 7.435], [2.897, 3.779, 6.318], [4.601, 10.468, 12.437], [0.413, 10.182, 5.494], [8.28, 0.438, 8.694], [4.323, 5.26, 12.737], [4.138, 5.215, 8.156], [7.196, 8.347, 5.883], [1.8, 5.564, 9.913], [9.001, 7.977, 11.698], [1.091, 7.635, 14.372], [8.619, 9.123, 12.828], [1.916, 9.02, 9.25], [4.464, 3.797, 15.076], [1.435, 9.415, 7.734], [3.192, 10.084, 5.846], [8.231, 4.339, 5.193], [10.138, 5.737, 11.319], [5.116, 2.912, 7.619], [6.744, 0.899, 8.409], [8.324, 6.742, 9.656], [7.1, 5.345, 5.875], [7.702, 2.66, 6.92], [7.386, 6.855, 8.378], [3.13, 7.911, 8.905], [7.171, 6.848, 5.195], [0.89, 4.788, 11.058], [2.863, 4.576, 9.175], [3.755, 9.435, 11.533], [8.58, 4.226, 9.804], [4.714, 8.348, 9.033], [8.648, 5.577, 10.72], [9.553, 9.121, 10.649], [1.708, 10.411, 6.478], [7.702, 8.119, 7.412], [9.097, 1.572, 5.105], [3.718, 2.469, 14.509], [2.302, 2.211, 15.216], [4.488, 10.1, 8.075], [6.295, 1.896, 7.217], [0.466, 8.702, 9.972], [7.009, 9.129, 12.97], [5.653, 8.899, 5.9], [4.717, 10.113, 6.466], [10.487, 3.394, 6.407], [1.87, 4.594, 12.318], [3.397, 4.079, 12.074], [3.627, 3.873, 10.455], [4.683, 6.0, 23.895], [6.125, 9.709, 15.762], [7.191, 4.363, 16.327], [6.121, 9.503, 22.368], [2.365, 4.256, 19.768], [8.689, 4.783, 17.678], [3.637, 6.027, 20.092], [7.617, 0.871, 19.785], [10.294, 6.048, 18.427], [1.152, 2.487, 20.245], [6.374, 2.555, 20.273], [6.868, 9.517, 20.257], [2.241, 6.002, 23.844], [0.871, 2.502, 22.363], [9.933, 9.501, 23.895], [5.007, 0.752, 22.077], [1.221, 7.824, 18.239], [4.955, 5.958, 18.513], [4.671, 1.155, 14.807], [10.256, 7.752, 22.08], [5.04, 2.617, 18.631], [5.008, 7.75, 22.082], [9.194, 6.18, 13.938], [10.257, 4.252, 22.079], [0.797, 0.956, 15.339], [2.241, 2.502, 23.836], [6.325, 6.024, 20.198], [8.787, 4.25, 23.472], [6.124, 2.501, 22.373], [7.757, 4.352, 19.745], [9.933, 6.001, 23.895], [7.553, 7.704, 19.726], [3.656, 9.465, 19.745], [5.007, 4.25, 22.081], [2.282, 0.749, 21.881], [6.316, 4.258, 18.323], [0.872, 6.002, 22.369], [2.241, 9.505, 23.842], [3.535, 4.249, 23.469], [7.492, 2.504, 23.851], [7.535, 4.247, 21.888], [0.832, 4.236, 18.357], [2.604, 7.764, 19.753], [10.464, 2.334, 18.44], [7.534, 0.757, 21.888], [3.649, 2.365, 20.007], [7.534, 7.751, 21.887], [4.682, 9.5, 23.892], [3.535, 0.75, 23.466], [0.24, 6.556, 16.472], [6.121, 6.0, 22.371], [8.017, 7.385, 15.996], [3.536, 7.75, 23.47], [7.492, 9.505, 23.842], [3.486, 7.19, 17.795], [2.285, 4.253, 21.882], [6.438, 0.925, 18.254], [8.786, 7.751, 23.471], [9.935, 2.5, 23.892], [10.256, 0.751, 22.077], [2.97, 8.705, 15.471], [8.836, 2.677, 19.608], [4.682, 2.499, 23.895], [1.101, 6.021, 20.148], [4.133, 1.261, 17.452], [2.601, 0.621, 19.824], [7.492, 6.002, 23.844], [1.086, 9.494, 20.191], [6.265, 7.655, 18.156], [2.284, 7.751, 21.886], [0.872, 9.502, 22.367], [8.787, 0.751, 23.471], [1.588, 10.265, 13.908], [5.611, 0.888, 16.471], [8.876, 6.006, 19.942], [5.865, 10.298, 13.765], [8.451, 3.755, 14.331], [1.347, 0.732, 18.25], [0.099, 9.507, 18.314], [10.13, 1.529, 13.896], [5.296, 7.468, 14.641], [4.625, 5.705, 14.567], [9.342, 0.332, 18.895], [6.495, 2.545, 16.363], [5.659, 5.818, 16.508], [7.104, 1.08, 13.808], [8.568, 2.096, 13.45], [2.981, 5.98, 15.441], [2.174, 7.32, 16.354], [9.278, 9.031, 14.275], [3.782, 4.23, 18.277], [3.018, 8.45, 12.635], [0.247, 9.658, 16.499], [9.811, 7.43, 15.042], [10.103, 2.044, 16.59], [9.216, 8.139, 18.624], [6.353, 7.797, 16.203]]}, "structure_after_r2SCAN": {"cell_angstrom": [10.5, 10.5, 29.0], "elements": "Si O O O O O O O O O Si O Si O O Si Si Si O O O O Si O O O O O Si O O Si O O O Si Si O O O O O O O O Si O Si O O Si Si Si O Si Si Si Si O O Si O O Si O O O Si O O Si O O O Hf Hf Hf O O Hf Hf O O O O Hf O O O Hf O O Hf O O O Hf O O Hf Hf Hf O Hf O O O O Hf O Hf O O O Hf Hf O O O O Hf O Hf O Hf O O O O Hf O O O O O O O Hf O O O O Hf Hf O Ti O Ti O O Nb O O Nb O O O O Ti O Ti O O O O Ti O O Ti", "tags": "1011111110001011000010010010010011111100010010001011111110001100110001112112111111112222111212121212212112212222211121222121221212221121112112221111111111111111111111111", "positions_angstrom": [[8.084, 5.393, 13.553], [1.604, 3.578, 8.515], [9.105, 1.649, 9.423], [8.425, 2.614, 11.772], [6.751, 5.574, 14.431], [8.454, 9.601, 9.573], [9.525, 10.365, 11.8], [3.73, 2.911, 12.884], [4.947, 8.827, 10.584], [5.848, 6.997, 8.877], [1.526, 3.075, 6.982], [8.261, 9.441, 5.25], [9.252, 2.892, 10.41], [1.726, 1.472, 6.916], [0.283, 3.331, 10.754], [2.249, 9.109, 14.014], [8.939, 3.014, 5.896], [4.393, 4.19, 6.924], [9.164, 0.213, 7.373], [5.529, 4.785, 5.865], [2.678, 10.024, 10.383], [5.599, 0.946, 6.079], [9.341, 0.075, 5.756], [7.688, 5.448, 11.997], [7.541, 5.536, 7.435], [2.897, 3.779, 6.318], [4.67, 10.653, 12.396], [0.413, 10.182, 5.494], [8.28, 0.438, 8.694], [4.306, 5.496, 12.714], [4.138, 5.215, 8.156], [7.196, 8.347, 5.883], [1.769, 5.591, 9.863], [9.006, 8.089, 11.73], [1.167, 7.941, 14.396], [8.704, 9.316, 12.799], [1.95, 9.054, 9.252], [4.529, 4.088, 15.042], [1.435, 9.415, 7.734], [3.192, 10.084, 5.846], [8.231, 4.339, 5.193], [10.142, 5.79, 11.302], [5.116, 2.912, 7.619], [6.744, 0.899, 8.409], [8.348, 6.776, 9.64], [7.1, 5.345, 5.875], [7.702, 2.66, 6.92], [7.386, 6.855, 8.378], [3.151, 7.929, 8.942], [7.171, 6.848, 5.195], [0.886, 4.83, 11.037], [2.854, 4.604, 9.158], [3.819, 9.596, 11.509], [8.562, 4.246, 9.823], [4.731, 8.38, 9.045], [8.658, 5.612, 10.702], [9.606, 9.167, 10.636], [1.708, 10.411, 6.478], [7.702, 8.119, 7.412], [9.097, 1.572, 5.105], [3.795, 2.737, 14.509], [2.367, 2.534, 15.206], [4.488, 10.1, 8.075], [6.295, 1.896, 7.217], [0.516, 8.715, 9.987], [7.099, 9.431, 12.96], [5.653, 8.899, 5.9], [4.717, 10.113, 6.466], [10.487, 3.394, 6.407], [1.88, 4.692, 12.295], [3.433, 4.261, 12.062], [3.653, 3.993, 10.458], [4.822, 6.386, 23.896], [6.172, 9.973, 15.784], [7.29, 4.726, 16.348], [6.26, 9.889, 22.369], [2.497, 4.627, 19.767], [8.804, 5.157, 17.694], [3.763, 6.403, 20.101], [7.743, 1.251, 19.782], [10.404, 6.42, 18.45], [1.285, 2.863, 20.245], [6.494, 2.932, 20.261], [6.983, 9.897, 20.251], [2.38, 6.388, 23.845], [1.01, 2.888, 22.364], [10.072, 9.888, 23.896], [5.146, 1.139, 22.078], [1.326, 8.198, 18.232], [5.064, 6.327, 18.518], [4.724, 1.414, 14.827], [10.395, 8.139, 22.081], [5.18, 2.984, 18.602], [5.147, 8.137, 22.082], [9.293, 6.388, 13.91], [10.396, 4.639, 22.08], [0.853, 1.287, 15.321], [2.38, 2.889, 23.837], [6.446, 6.403, 20.203], [8.926, 4.637, 23.473], [6.263, 2.888, 22.374], [7.878, 4.734, 19.75], [10.072, 6.388, 23.896], [7.659, 8.087, 19.714], [3.768, 9.833, 19.746], [5.146, 4.637, 22.082], [2.422, 1.136, 21.882], [6.439, 4.641, 18.325], [1.011, 6.389, 22.37], [2.38, 9.892, 23.842], [3.674, 4.636, 23.47], [7.631, 2.891, 23.852], [7.674, 4.634, 21.889], [0.962, 4.616, 18.37], [2.718, 8.139, 19.749], [10.586, 2.71, 18.439], [7.674, 1.144, 21.889], [3.787, 2.732, 19.984], [7.673, 8.138, 21.888], [4.821, 9.887, 23.893], [3.674, 1.136, 23.468], [0.338, 6.888, 16.484], [6.26, 6.387, 22.372], [8.101, 7.602, 15.961], [3.675, 8.136, 23.471], [7.631, 9.892, 23.842], [3.585, 7.541, 17.795], [2.424, 4.64, 21.883], [6.6, 1.288, 18.229], [8.925, 8.137, 23.472], [10.074, 2.887, 23.893], [10.395, 1.138, 22.078], [3.063, 9.014, 15.471], [8.959, 3.061, 19.603], [4.821, 2.886, 23.896], [1.226, 6.41, 20.154], [4.264, 1.576, 17.468], [2.729, 0.999, 19.817], [7.631, 6.389, 23.844], [1.208, 9.873, 20.19], [6.394, 7.979, 18.127], [2.423, 8.138, 21.887], [1.011, 9.888, 22.368], [8.926, 1.138, 23.472], [1.689, 10.576, 13.923], [5.725, 1.208, 16.472], [8.996, 6.386, 19.957], [5.893, 10.506, 13.78], [8.5, 4.011, 14.366], [1.468, 1.105, 18.252], [0.215, 9.884, 18.323], [10.116, 1.724, 13.891], [5.37, 7.761, 14.602], [4.688, 5.972, 14.525], [9.469, 0.714, 18.916], [6.511, 2.934, 16.385], [5.718, 6.138, 16.491], [7.124, 1.312, 13.972], [8.546, 2.332, 13.52], [3.076, 6.293, 15.432], [2.266, 7.632, 16.351], [9.352, 9.248, 14.257], [3.907, 4.596, 18.284], [3.074, 8.677, 12.66], [0.326, 10.051, 16.508], [9.879, 7.655, 15.021], [10.203, 2.404, 16.594], [9.322, 8.517, 18.628], [6.432, 8.075, 16.159]]}, "run_times": ["melt and quench of 2 cells with the learned potential PET-MAD, 64 runs (169 atoms): 2,472 to 5,498 s each on 4 vCPUs (AMD EPYC, Intel Xeon).", "r²SCAN relaxation, 127 runs (169 atoms): 113 to 826 s each on 16 vCPUs (AMD EPYC, Intel Xeon).", "HSE06 single point, 4 runs (169 atoms): 507 to 950 s each on 16 vCPUs (AMD EPYC, Intel Xeon)."]}